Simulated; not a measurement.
{"formula": "NbSbF10", "space_group": "P-1", "property": "refractive index and optical absorption", "method": {"name": "r²SCAN+rVV10 by independent particles, moved to HSE06's gap, without excitons, local fields, phonons or spin–orbit coupling", "program": "dft", "known_error": "In our tests on 54 crystals with direct gaps over 1.2 eV, it missed the refractive index measured below the gap by 3% on average, while Abbe numbers were about a quarter too high, and absorption near the edge was often only half the measured."}, "notes": ["Local fields would lower the index and the absorption most for light polarised perpendicular to its chains. If p, d or f levels of Sb form a band edge, spin–orbit coupling mixes them, which can brighten a weak or forbidden transition, though not one that parity forbids, and can shrink the spread between polarisations.", "The onsets share the error of HSE06's gap. We have no test on such crystals, and in our tests on other compounds of early transition metals HSE06 was usually wider than the measured gap, mostly an edge of absorption, by 0.4 to 1.0 eV.", "The remaining notes are on the crystal's structure and ground state.", "The gap of a halide in r²SCAN+rVV10 is typically 25 to 35% too narrow, by our tests."], "values": {"refractive_index_at_long_wavelengths": 1.51, "electronic_permittivity": 2.3, "refractive_index_at_589_nm": 1.53, "refractive_index_at_589_nm_by_polarisation": {"at 30° from b": 1.5, "at 15° from a": 1.52, "at 29° from c": 1.55}, "birefringence_at_long_wavelengths": 0.048, "birefringence_at_589_nm": 0.051, "abbe_number": 64, "onset_of_direct_absorption_at_1_per_μm_eV": 7.16, "onset_above_band_gap_eV": 0.14, "onset_of_direct_absorption_at_10_per_μm_eV": 7.89, "direct_absorption_at_589_nm_per_μm": 0, "efficiency_of_an_ideal_solar_cell_0.5_μm_thick_by_direct_absorption_percent": 0.0}, "structure": {"cell": {"a": 5.526, "b": 7.083, "c": 9.166, "alpha": 87.47, "beta": 74.67, "gamma": 79.65}, "sites": [["Nb", "2i", 0.1697, 0.3588, 0.2123], ["Sb", "2i", 0.4712, 0.2316, 0.6876], ["F", "2i", 0.0309, 0.1828, 0.1393], ["F", "2i", 0.0438, 0.3344, 0.417], ["F", "2i", 0.2099, 0.4644, 0.7411], ["F", "2i", 0.2139, 0.0956, 0.6862], ["F", "2i", 0.2018, 0.5356, 0.0567], ["F", "2i", 0.2581, 0.9749, 0.3565], ["F", "2i", 0.2931, 0.5946, 0.3039], ["F", "2i", 0.435, 0.1971, 0.8955], ["F", "2i", 0.4837, 0.7017, 0.5155], ["F", "2i", 0.499, 0.7568, 0.8206]], "relaxed_in": "r²SCAN+rVV10", "starting_structure": "a calculated one from the Open Quantum Materials Database"}, "ground_state": {"method": "r²SCAN+rVV10", "program": "dft", "energy_above_hull_meV_per_atom": 0, "magnetic_order": "none"}, "notes_on_the_results": {"notes": ["Every transition is moved up by 1.56 eV, which makes the least direct gap 7.02 eV, as in HSE06. That is also its band gap.", "The transition across r²SCAN+rVV10's least direct gap, at Γ, is forbidden or nearly so: its Kane energy 2|p|²/m is under 0.01 eV. The first transition at that point whose mean Kane energy is 1 eV or more lies 1.16 eV higher.", "Some polarisation reaches 1 per μm at 7.11 eV, and at 7.42 eV all of them do, a spread of 0.31 eV. The first polarisation lies at 39° from a and the last nearly perpendicular to the bc plane, 56° apart. In between, the strongest absorption falls back to 1.8 per μm, at 7.32 eV.", "Up to 14 eV, the mean ε₂, smoothed by 0.1 eV, has peaks of 3.1 at 8.7 eV, 2.7 at 12.5 eV and 1.7 at 13.4 eV."]}, "run_times": {"this_property": ["HSE06 single point with band energies (24 atoms, 18 k-points, bands at 6 k-points): 21 s on 16 vCPUs (AMD EPYC).", "r²SCAN+rVV10 single point with independent-particle optics (24 atoms, 60 k-points, 181 bands, k·p interpolation between the k-points): 34 s on 16 vCPUs (AMD EPYC).", "r²SCAN+rVV10 single point with independent-particle optics (24 atoms, 60 k-points, 1 k-point for the optics, 56 empty bands): 26 s on 16 vCPUs (AMD EPYC).", "Together these used 22 vCPU-minutes."]}}